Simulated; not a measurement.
{"formula": "SrZnOS", "space_group": "Cmc2_1", "property": "dielectric response", "method": {"name": "r²SCAN perturbation theory, at 0 K", "program": "dft", "known_error": "In our tests against measurements, in r²SCAN, electronic permittivities of main-group and closed-shell compounds were typically 4% too high (65 crystals), and static ones under 20 were 4% off (85, mostly measured at room temperature)."}, "notes": ["The indices and the reflectance, at normal incidence, hold well below the gap and above the vibrations, and the polarisability is by Clausius and Mossotti's relation. A single permittivity is a mean over directions, and the single index and the reflectance follow from the mean electronic permittivity. The principal indices are listed lowest first, and the birefringence is their spread.", "Tensors have x along a and y in the plane of a and b, and a Born tensor is that of the atom at its site's listed position, with a row for each direction of the field.", "The listed frequencies are harmonic, at Γ and transverse, with each degenerate set given once. Stability away from Γ wasn't calculated.", "The static permittivity is for a cell that keeps its shape, so it leaves out any part from a piezoelectric strain.", "The remaining notes are on the crystal's structure and ground state.", "The gap in r²SCAN is typically 20 to 30% too narrow, by our tests."], "caution": "Some of these results are doubtful; see the notes after them.", "structure": {"cell": {"a": 3.917, "b": 13.339, "c": 5.969}, "sites": [["Sr", "4a", 0, 0.1511, 0], ["Zn", "4a", 0, 0.4325, 0.076], ["O", "4a", 0, 0.4454, 0.4052], ["S", "4a", 0, 0.1664, 0.4978]], "relaxed_in": "r²SCAN", "starting_structure": "a calculated one from the Open Quantum Materials Database"}, "values": {"static_permittivity": 9.92, "electronic_permittivity": 4.24, "ionic_permittivity": 5.67, "refractive_index": 2.06, "principal_refractive_indices": [2.0, 2.012, 2.164], "birefringence": 0.163, "reflectance_below_the_gap": 0.12, "electronic_polarisability_Å3_per_formula_unit": 9.67, "static_permittivity_tensor": [[11.9, 0, 0], [0, 9.8, 0], [0, 0, 8.08]], "electronic_permittivity_tensor": [[4.68, 0, 0], [0, 4.05, 0], [0, 0, 4.0]], "born_charges_e": [{"site": "Sr", "mean": 2.46, "tensor": [[2.59, 0, 0], [0, 2.39, 0.17], [0, 0.28, 2.4]]}, {"site": "Zn", "mean": 2.0, "tensor": [[2.19, 0, 0], [0, 1.94, -0.02], [0, -0.22, 1.88]]}, {"site": "O", "mean": -2.33, "tensor": [[-2.17, 0, 0], [0, -2.47, -0.47], [0, -0.33, -2.37]]}, {"site": "S", "mean": -2.13, "tensor": [[-2.61, 0, 0], [0, -1.86, 0.09], [0, 0.07, -1.91]]}], "infrared_active_frequencies_cm-1": [55, 94, 124, 140, 144, 172, 202, 213, 223, 230, 252, 256, 343, 364, 415, 526, 565], "permittivity_that_each_adds": [0.03, 0.18, 0.01, 0.07, 0.43, 0.02, 0.83, 1.96, 0.45, 0.0, 0.15, 0.38, 0.42, 0.27, 0.19, 0.14, 0.14], "other_optical_frequencies_cm-1": [87, 102, 226, 330], "highest_polar_longitudinal_frequency_cm-1": 604}, "ground_state": {"method": "r²SCAN", "program": "dft", "energy_above_hull_meV_per_atom": 9, "magnetic_order": "none"}, "notes_on_the_results": {"notes": ["The k-mesh may be coarse for the vibrations. It wasn't refined further, since a small error in their forces would change the static permittivity by under 4%.", "Of the 5.67 that the ions add to the mean permittivity, 1.96 comes from the vibration at 213 cm⁻¹ (kinetic energy 74% S and 20% Zn) and 0.83 from that at 202 cm⁻¹ (51% S, 24% Zn and 23% Sr). The lowest vibration that adds 0.1 or more is at 94 cm⁻¹ (73% Sr and 15% S), and adds 0.18. The polar vibrations' mean frequency, weighted by what each adds and taken over inverse squares, is 205 cm⁻¹. That leaves out those under 94 cm⁻¹, which together add only 0.03.", "The lowest optical vibration's kinetic energy is 54% Sr, 28% Zn and 12% S, and the highest one's 94% O.", "The remaining notes are on the crystal's structure and ground state.", "The crystal lies 9 meV per atom above another structure of this formula, one from OQMD in space group P6_3mc."]}, "run_times": {"this_property": ["r²SCAN DFPT Γ-point phonons, permittivity and Born charges with their ground state (8 atoms, 60 k-points, further k-points of its own for the field's response): 18 s on 16 vCPUs (AMD EPYC)."]}}